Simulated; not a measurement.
{"formula": "Y2Mo4O15", "space_group": "P2_1/c", "property": "point defect", "of": {"defect": "Cl on O's site", "site": ["O", "4e", 0.2814, 0.6529, 0.0821]}, "method": {"name": "HSE06 supercell at one k-point, with the atoms held where r²SCAN left them after a search in PBEsol, and corrected for its size", "program": "VASP 6.6.1, with our DFT code for the band gap and the permittivities, and pydefect 0.10.1 for the correction"}, "notes": ["Only the nearest neighbours are listed, so longer bonds may be left out.", "In such a compound of Mo, HSE06's gap may be too wide as well as too narrow, and the levels' depths err with it.", "The remaining notes are on the crystal's structure and ground state.", "In a wide-gap oxide of Ti, V, Nb, Ta, Mo or W, the gap in r²SCAN is typically 0 to 15% below the measured edge of absorption, by our tests."], "caution": "Some of these results are doubtful; see the notes after them.", "structure": {"cell": {"a": 6.818, "b": 9.605, "c": 10.587, "beta": 105.27}, "sites": [["Y", "4e", 0.2892, 0.0231, 0.7246], ["Mo", "4e", 0.1196, 0.0962, 0.1551], ["Mo", "4e", 0.4195, 0.7435, 0.9893], ["O", "2a", 0, 0, 0], ["O", "4e", 0.0523, 0.0292, 0.2914], ["O", "4e", 0.1108, 0.2227, 0.6461], ["O", "4e", 0.2557, 0.6352, 0.3843], ["O", "4e", 0.2814, 0.6529, 0.0821], ["O", "4e", 0.3767, 0.0567, 0.1812], ["O", "4e", 0.3802, 0.168, 0.9006], ["O", "4e", 0.4791, 0.1266, 0.6039]], "relaxed_in": "r²SCAN", "starting_structure": "a measured one from the Crystallography Open Database"}, "values": {"host_band_gap_eV": 4.8, "stable_charges": [1, 0], "transition_levels": [{"charges": "+1/0", "above_valence_band_eV": 3.45, "below_conduction_band_eV": 1.35}]}, "ground_state": {"method": "r²SCAN", "program": "our DFT code", "energy_above_hull_meV_per_atom": 0, "magnetic_order": "none"}, "notes_on_the_results": {"notes": ["Charges from +1 to −1 were calculated, in a supercell of 84 atoms whose images lie 11.0 Å apart. There, at one mean-value k-point, away from Γ, VASP relaxed eleven defect structures with PBEsol, and then, with r²SCAN, the best at each charge that the defect held. A relaxation stops, often at its first step in the second functional, once it is predicted to gain under 4 meV more in the first or 8 meV in the second, and that gain is counted. One that runs out of steps may have up to 50 meV left. The size correction (after Kumagai and Oba) uses a static permittivity of 8.0 to 9.1 by axis. Of three sites it is on the one that is lowest at a charge of +1, by 0.16 and 0.35 eV in PBEsol. Its other charges were started only there, and on another site its levels may differ. Of the eight sites that O has, only three were calculated.", "VASP then ran HSE06 on two of the defect's structures and on the perfect cell, with the atoms held. Those are the states that were stable in r²SCAN or might become so, and the hybrid hasn't tested any other charge. The valence-band top is the perfect cell's highest level, moved by r²SCAN's step from its k-point to the true top, and the gap of 4.8 eV is HSE06's by our DFT code.", "As the Fermi level rises through the gap, the defect's charge goes from +1 to 0. (+1/0) lies 3.45 eV above the valence-band top and 1.35 eV below the conduction-band bottom. No negative state was found to be stable in the gap.", "Counting from the valence-band top, the study from r²SCAN's energies, in the same gap, has (+1/0) at 3.52 eV.", "At a charge of +1, it has 1 Mo at 2.28 Å and 1 Y at 2.77 Å, where O had 1 Mo at 1.76 Å and 1 Y at 2.26 Å, and lies 0.6 Å off the site. At a charge of 0, with one unpaired electron and 85% of the atoms' spin on one Mo, it has 1 Mo at 2.42 Å, 1 Y at 2.70 Å and 1 O at 2.93 Å, where O had 1 Mo at 1.76 Å, 1 Y at 2.26 Å and 1 O at 2.89 Å, and lies 0.5 Å off the site.", "At a charge of −1 the extra electrons spread widely from each of the search's usual starting structures that settled in PBEsol, whose conduction band lies too low. So three distorted starting structures were relaxed again at a k-point where that band lies 0.09 eV higher. None gave a settled structure with those electrons localised in the gap. A DX centre isn't ruled out."], "on_the_method": {"known_error": "Twenty donors' levels were 0.13 eV from measured ones on average, but the eight deeper than 0.1 eV were 0.3 off and the worst 1.2."}}, "run_times": {"this_property": ["Our DFT code, r²SCAN single point (42 atoms, 20 k-points): 65 s on 4 vCPUs (Intel Xeon Platinum 8259CL).", "Our DFT code, HSE06 single point with band energies (42 atoms, 12 k-points, bands at 2 k-points): 2.4 min on 32 vCPUs (AMD EPYC).", "Our DFT code, r²SCAN single point with band energies (42 atoms, 36 k-points, bands at 4 k-points): 15 s on 16 vCPUs (AMD EPYC).", "Our DFT code, r²SCAN DFPT Γ-point phonons, permittivity and Born charges with their ground state (42 atoms, 20 k-points, further k-points of its own for the field's response): 2.8 min on 16 vCPUs (AMD EPYC).", "pydefect, finite-size charge corrections, 11 runs: 2 to 3 s each on 4 vCPUs, summing to 25 s.", "Its runs, timed or not, include those on the perfect crystal, and the semilocal search for the defect's structures."]}}